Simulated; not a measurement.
{"formula": "In2V2O7", "space_group": "Cm", "property": "Bader charges", "method": {"name": "r²SCAN+U (U = 1 eV on V), with Bader's analysis of the density", "program": "our DFT code", "known_error": "In our tests on over 100 crystals, our DFT code's and VASP's mean charges of an element differed by 0.01 e in the median, and by about 0.3 e at most, in perchlorates, where our DFT code's match a calculation with all the electrons."}, "notes": ["Sites are numbered by element in the order of the structure's list, and are given only where an element's atoms differ by 0.05 e or more.", "A Bader charge is not an oxidation state: in a salt it's usually smaller, and in an alloy it also counts how the atoms share the space.", "Our own script averages the atoms' charges, and gives any maximum of the density on a bond between two like atoms of a non-metal or metalloid to those atoms.", "The remaining notes are on the crystal's structure and ground state.", "The crystal's structure is within 0.1 Å of space group C2/m.", "r²SCAN+U can choose the wrong magnetic order, or give one to a crystal that really has none.", "A U can give moments to a compound with one d electron that really has none, as it does the metal SrVO₃, and VO₂, whose ions really pair.", "With a U, an order of the d orbitals can distort a crystal far more than it really does."], "caution": "The crystal's structure or ground state is in some doubt; see the notes after the results.", "structure": {"cell": {"a": 6.355, "b": 9.128, "c": 5.142, "beta": 100.13}, "sites": [["In", "4b", 0, 0.187, 0], ["V", "2a", 0.2478, 0, 0.6016], ["V", "2a", 0.7478, 0, 0.397], ["O", "2a", 0.0725, 0, 0.2741], ["O", "2a", 0.5008, 0, 0.5006], ["O", "2a", 0.9277, 0, 0.7229], ["O", "4b", 0.2301, 0.3325, 0.2127], ["O", "4b", 0.2712, 0.1662, 0.7982]], "relaxed_in": "r²SCAN+U (U = 1 eV on V)", "starting_structure": "a calculated one from the Alexandria database"}, "values": {"mean_charges_e": {"In": 2.01, "V": 2.17, "O": -1.19}, "charges_of_unlike_sites_e": {"O1": -1.26, "O2": -1.04, "O3": -1.26, "O4": -1.19, "O5": -1.21}, "mean_basin_volumes_Å3": {"In": 12.4, "V": 7.8, "O": 15.2}}, "ground_state": {"method": "r²SCAN+U", "program": "our DFT code", "energy_above_hull_meV_per_atom": 26, "magnetic_order": "ferromagnetic", "kind_of_order_is_decided_in_this_method": false}, "notes_on_the_results": {"notes": ["The remaining notes are on the crystal's structure and ground state.", "The crystal's relaxation began in space group C2/m with 11 atoms in the primitive cell, and didn't keep that symmetry.", "The magnetic order is undecided, since the lowest states are too close to rank with confidence.", "The gap depends on the order: in r²SCAN+U and on the same k-points, another state, with opposed spins and no net moment, has a gap that is 0.28 eV wider."]}, "run_times": {"this_property": ["Our DFT code, r²SCAN+U single point with Bader charges (11 atoms, 288 k-points, spin-polarised): 34 s on 16 vCPUs (AMD EPYC)."]}}